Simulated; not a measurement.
{"material": "amorphous C₆₇Si₂₂H₁₁ at 2.117 g/cm³", "nominal_atomic_percent": {"C": 67.0, "H": 11.0, "Si": 22.0}, "how_its_cells_were_made": "Learned potentials (NEPs) cooled 6 melts of about 109 atoms (starting temperature 3700 to 4000 K) at 34 to 130 K/ps, at the stated density. Of several coolings of each, the amorphous one of lowest energy was annealed by the learned potential PET-MAD. The amorphous ones were 5 from NEP89. VASP, in r²SCAN+rVV10 without spin, then relaxed each glass's atoms at 0 K. Springs hindered gas molecules from forming while it was hot. The density is an input. So fast a quench leaves far more dangling bonds than a real film has, and the composition may really crystallise or unmix.", "remarks": ["Some of these results are doubtful; see the notes after them."], "cells": 5, "density": {"method": "It's an input.", "g_per_cm3": 2.12}, "pressure": {"method": "The static pressure at that density, in r²SCAN+rVV10 by our DFT code.", "known_error": "It was within 1.5 GPa of VASP's in 19 films. It depends on the quench, and isn't a prediction of a deposited film's stress.", "gpa": -1.4}, "thermal_conductivity": {"method": "Calculated by the harmonic theory of Allen and Feldman, in r²SCAN+rVV10 without spin, by our plane-wave PAW DFT code. That relaxed each cell's atoms again at its volume, to 0.003 eV/Å, and found its force constants by perturbation theory, at 500 eV and the k-point (¼, ¼, ¼). They were interpolated to 4×4×4 wavevectors. The long-ranged forces of the Born charges are left out in every cell, where the filled and empty levels at that k-point, which may be a defect's, lie within 0.5 eV, and the levels there are smeared by 0.05 eV. A mode's diffusivity sums its couplings to the others by the heat flux, and we gave that sum's delta function a Gaussian's standard deviation of 1.9 to 2.1 meV, which is four spacings of the lower half of the modes. The modes have Bose–Einstein statistics, and the structure is frozen at every temperature. Anharmonicity, the long free paths of sound waves, any electrons' heat and a film's interfaces are left out.", "known_error": "It failed its check, and can read far too low. For 17 films of silicon nitride, silicon and carbon at room temperature, it gave a median 0.7 of the measured value, and 0.4 to 1.0 for eight in ten. It told them apart no better than one constant does. Hydrogenated silicon came out at a third of the measured value, and a bulk diamond-like carbon at under a tenth. Three carbon films read 0.8 to 1.5 at room temperature, and 0.4 to 0.9 at 100 K.", "numerical_tests": "In tests on ten networks' cells, more k-points moved the value at 300 K by 1% or less, and the Born charges' forces by up to 3%. Twice the atoms raised silicon's by 11%. VASP's force constants, with our own sum, agreed within about 1% in one cell.", "cautions": ["Some of these results are doubtful; see the notes after them."], "at_300_k_w_per_m_k": 0.974, "its_standard_error_over_the_cells": 0.05, "by_cell_at_300_k_w_per_m_k": {"1": 1.13, "2": 0.97, "3": 0.879, "4": 0.996, "5": 0.893}, "thermal_diffusivity_at_300_k_mm2_per_s": 0.565, "by_temperature_w_per_m_k": {"100 K": 0.389, "150 K": 0.604, "200 K": 0.767, "250 K": 0.886, "300 K": 0.974, "400 K": 1.09, "500 K": 1.16, "600 K": 1.2}, "notes_on_the_results": {"cautions": ["In cells 2, 3 and 5, halving or doubling the Gaussian changes the value at 100 K by 10 to 13%."]}}, "minimum_thermal_conductivity": {"method": "Cahill and Pohl's formula, for comparison, with the speeds of sound from Voigt's averages of VASP's r²SCAN+rVV10 elastic constants. For those a learned potential proposed how the ions follow a strain.", "known_error": "For 17 films, the value at 300 K was a median 0.75 of the measured one, and 0.55 to 1.5 for eight in ten. It told them apart no better than one constant does.", "longitudinal_and_transverse_speeds_km_per_s": [9.22, 5.38], "at_300_k_w_per_m_k": 1.5, "at_high_temperature_w_per_m_k": 2.2}, "thermodynamics": {"method": "Our harmonic sums over the same r²SCAN+rVV10 modes of our DFT code, at constant volume.", "known_error": "They weren't checked against measurements. They leave out anharmonicity, expansion, the glass transition and the configurational entropy.", "heat_capacity_j_per_g_k": {"100 K": 0.209, "150 K": 0.379, "200 K": 0.54, "250 K": 0.686, "300 K": 0.815, "400 K": 1.02, "500 K": 1.18, "600 K": 1.29}, "vibrational_entropy_at_300_k_j_per_k_and_mole_of_atoms": 9.02, "zero_point_energy_mev_per_atom": 148.0}, "vibrations": {"method": "Our sums over the same harmonic r²SCAN+rVV10 modes and Allen–Feldman diffusivities of our DFT code, with the cells pooled. A participation ratio is 1 where all atoms share a mode's energy equally.", "known_error": "They weren't checked against measurements. In four cells of various glasses, VASP's wavenumbers agreed within about 5 cm⁻¹ (root mean square). So small a cell describes the lowest band poorly, and overstates a localised mode's participation ratio.", "columns": ["per cent of the modes", "their mean diffusivity in mm²/s", "per cent of the conductivity at 300 K", "their mean participation ratio at Γ"], "by_wavenumber_per_cm": {"0 to 200": [8.6, 1.009, 31.7, 0.3], "200 to 400": [18.5, 0.701, 41.2, 0.36], "400 to 600": [17.5, 0.435, 18.7, 0.37], "600 to 800": [16.1, 0.235, 6.2, 0.29], "800 to 1000": [11.2, 0.127, 1.5, 0.16], "1000 to 1200": [7.7, 0.104, 0.4, 0.13], "1200 to 1400": [9.7, 0.065, 0.2, 0.12], "1400 to 1600": [6.3, 0.038, 0.0, 0.08], "1600 to 1800": [0.5, 0.002, 0.0, 0.04], "1800 to 2000": [0.2, 0.0, 0.0, 0.02], "2000 to 2200": [0.4, 0.0, 0.0, 0.01], "2200 to 2400": [0.2, 0.0, 0.0, 0.01], "2800 to 3000": [1.0, 0.0, 0.0, 0.01], "3000 to 3200": [2.3, 0.001, 0.0, 0.01]}}, "notes_on_the_results": {"remarks": ["1 of the 6 melts ended with crystallites or stacked layers, and is left out."]}, "run_times": ["r²SCAN+rVV10 relaxation, perturbation theory and Allen–Feldman sums in our DFT code, 5 runs (109 atoms): 341 to 547 s each on 16 vCPUs (AMD EPYC)."]}